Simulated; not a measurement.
{"formula": "CaCrP2O7", "space_group": "P2_1/c", "property": "magnetic ground state among collinear orders", "method": {"name": "r²SCAN+U (U = 1 eV on Cr)", "program": "dft", "known_error": "On oxides and halides with a U in our tests, it told rightly whether a magnet has a net moment or is an antiferromagnet in 158 of 184, missed measured ordered moments by 0.3 μB on average, and gave an order to 10 of 11 that really have none. Its competing phases and elements may have used any of our builds. Put on one zero, their energies agreed within 0.13 meV per atom in nine of ten, but about one magnetic run in fifty ended in another state."}, "notes": ["The moments are spins alone, and a site's is that within a sphere whose radius is about 0.4 of its atom's shortest bond.", "In our tests on oxides, the gap in r²SCAN with a U missed measured ones by 0.5 eV on average, and was about as often too wide as too narrow."], "caution": "Some of these results are doubtful; see the notes after them.", "structure": {"cell": {"a": 7.41, "b": 8.84, "c": 9.124, "beta": 117.85}, "sites": [["Ca", "4e", 0.2376, 0.042, 0.3891], ["Cr", "4e", 0.2756, 0.0724, 0.8964], ["P", "4e", 0.0083, 0.7455, 0.9575], ["P", "4e", 0.4437, 0.7233, 0.2593], ["O", "4e", 0.0502, 0.1026, 0.6505], ["O", "4e", 0.0294, 0.613, 0.3756], ["O", "4e", 0.123, 0.236, 0.9554], ["O", "4e", 0.2296, 0.6906, 0.0984], ["O", "4e", 0.403, 0.217, 0.3051], ["O", "4e", 0.4385, 0.6291, 0.8412], ["O", "4e", 0.4662, 0.5867, 0.3725]], "relaxed_in": "r²SCAN+U (U = 1 eV on Cr)", "starting_structure": "a calculated one from the Materials Project"}, "values": {"magnetic_order": "antiferromagnetic", "kind_of_order_is_decided_in_this_method": true, "net_moment_μB_per_formula_unit": 0.0, "site_moments_μB": {"Cr": [3.18, -3.18]}, "list_of_orders": [{"order": "the ground state's order (spins opposed in all of the Cr–Cr pairs at 3.23 Å, all at 5.39 Å and none at 5.54 Å)", "energy_meV_per_magnetic_atom": -4.2}, {"order": "spins opposed in all of the Cr–Cr pairs at 3.23 Å, all at 5.39 Å and half at 5.54 Å", "energy_meV_per_magnetic_atom": -4.1}, {"order": "spins opposed in all of the Cr–Cr pairs at 3.23 Å, all at 5.39 Å and all at 5.54 Å", "energy_meV_per_magnetic_atom": -4.1}, {"order": "spins opposed in all of the Cr–Cr pairs at 3.23 Å, none at 5.39 Å and all at 5.54 Å", "energy_meV_per_magnetic_atom": -3.9}, {"order": "parallel spins", "energy_meV_per_magnetic_atom": 0}]}, "ground_state": {"method": "r²SCAN+U", "program": "dft", "energy_above_hull_meV_per_atom": 55}, "notes_on_the_results": {"notes": ["By their coarse meshes of k-points, the list's energies can be several meV off.", "Another structure of this formula, a measured one (COD 1534853) in space group P-1, lies 40 meV per atom below the crystal.", "Spins are opposed in all of the Cr–Cr pairs at 3.23 Å. The spins form alternating (100) layers, 2.9 to 3.6 Å apart.", "This is the lowest state found from 13 collinear starts. The list's distances and energies, per Cr, are from rougher runs with fewer k-points, on the structure relaxed from parallel spins. With the full k-points, and relaxed only where that promised a gain, this state lies 4.2 meV per Cr below parallel spins. Relaxing this order promised next to no gain, so its structure is the one to which the parallel start relaxed. The list leaves out further states, from −3.9 up.", "The electrons with a U may settle in several states, and this is the lowest that a search found in this cell."]}}